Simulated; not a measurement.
{"formula": "Ta3Nb3Sb2", "space_group": "Pmm2", "property": "Mössbauer parameters", "of": {"nucleus": "121Sb"}, "method": {"name": "r²SCAN", "program": "dft", "known_error": "In our tests its isomer shifts missed 16 measured ones by 0.5 mm/s on average, and its quadrupole couplings missed 83 measured ones of various elements, three of them Sb's, by 10% in the median."}, "notes": ["The parameters are for atoms at rest. Velocities are for the γ ray of 37.13 keV. The coupling is eQVzz, for the ground level's tabulated quadrupole moment Q of −543 mb (Stone, IAEA, INDC(NDS)-0833, 2021). A site's number counts its element's sites in the structure's order.", "The isomer shift is against InSb, from the density at the nucleus by a straight line that is fitted to the measured shifts of 16 sites. In our tests that line put InSb itself at +0.47 mm/s, and not at zero. How well it ranks similar crystals hasn't been tested.", "Spin–orbit coupling is left out, which can move the gradients at and beside Ta and Sb. In our tests it moved some heavy elements' by next to nothing, and Bi's in Bi₂Se₃ by over half."], "structure": {"cell": {"a": 5.26, "b": 5.288, "c": 5.276}, "sites": [["Ta", "1a", 0, 0, 0], ["Ta", "2h", 0.5, 0.2496, 0.2474], ["Nb", "1a", 0, 0, 0.4986], ["Nb", "2f", 0.2503, 0.5, 0.7502], ["Sb", "1b", 0, 0.5, 0.2497], ["Sb", "1c", 0.5, 0, 0.7478]], "relaxed_in": "r²SCAN", "starting_structure": "a calculated one from the Open Quantum Materials Database"}, "values": {"sites": {"Sb1": {"isomer_shift_mm_per_s": 3.56, "quadrupole_coupling_mm_per_s": 0.7, "Vzz_1e21_V_per_m2": -1.6, "asymmetry": 0.31, "Vzz_axis": "along c"}, "Sb2": {"isomer_shift_mm_per_s": 3.56, "quadrupole_coupling_mm_per_s": -0.69, "Vzz_1e21_V_per_m2": 1.58, "asymmetry": 0.26, "Vzz_axis": "along c"}}, "mean_isomer_shift_mm_per_s": 3.56}, "ground_state": {"method": "r²SCAN", "program": "dft", "energy_above_hull_meV_per_atom": 1, "magnetic_order": "none"}, "notes_on_the_results": {"notes": ["By Löwdin's projections, Sb1's valence shell holds 1.36 s and 3.49 p electrons, of which the p orbital along the axis of Vzz holds 1.17 electrons, and the two across it 1.16 each on average; Sb2's valence shell holds 1.36 s and 3.49 p electrons, of which the p orbital along the axis of Vzz holds 1.16 electrons, and the two across it 1.17 each on average. These counts move charge from anions to cations, so they compare only between sites with like neighbours, and to about 0.03 electron. In our tests an imbalance of under 0.2 electron followed the gradient poorly. In a few test crystals an s electron was worth about −19 mm/s of shift, and a p electron +1."]}, "run_times": {"this_property": ["r²SCAN single point with electric field gradients, 2 runs (8 atoms): 20 s (1,296 k-points) and 37 s (2,662 k-points) on 16 vCPUs (AMD EPYC).", "r²SCAN single point (8 atoms, 588 k-points): 52 s on 4 vCPUs (AMD EPYC).", "Together these used 19 vCPU-minutes."]}}